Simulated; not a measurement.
{"formula": "YRhTe", "space_group": "F-43m", "property": "large polarons", "method": {"name": "r²SCAN, by Fröhlich's model and Feynman's solution of it, from the band masses, the Born charges and the vibrations at Γ", "program": "dft", "known_error": "In our tests on six simple semiconductors and halides, the electrons' coupling lay within 20% of the value that follows from measurements in five (listed by Devreese, arXiv:cond-mat/0004497) and was half of it in CuCl (whose measured phonon we took from memory), and holes, edges of d or f bands and compounds of Pb, Bi or Po weren't tested."}, "notes": ["Spin–orbit coupling is left out. Where an edge is made of the levels of Te, other than s levels, it can change that carrier's mass severalfold, and the other values change with the mass.", "Masses are in electron masses, at the polar phonons' energy from each band edge, and α is the Fröhlich coupling. The model leaves out short-range forces, which can trap a carrier whatever its α."], "caution": "Some of these results are doubtful; see the notes after them.", "values": {"electron_frohlich_coupling": 0.139, "electron_polaron_binding_meV": 3.2, "electron_polaron_mass_m_e": 0.17, "hole_frohlich_coupling": 0.172, "hole_polaron_binding_meV": 4.0, "hole_polaron_mass_m_e": 0.24, "mean_longitudinal_polar_phonon_meV": 23}, "structure": {"cell": {"a": 6.501}, "sites": [["Y", "4a", 0, 0, 0], ["Rh", "4c", 0.25, 0.25, 0.25], ["Te", "4b", 0.5, 0.5, 0.5]], "relaxed_in": "r²SCAN", "starting_structure": "a calculated one from the Alexandria database"}, "ground_state": {"method": "r²SCAN", "program": "dft", "energy_above_hull_meV_per_atom": 0, "magnetic_order": "none"}, "notes_on_the_results": {"notes": ["ε∞ is 14.96 and ε₀ is 19.0, and 1/ε∞ − 1/ε₀, as a mean over directions, is 0.0142. The longitudinal polar modes that screen most lie between 17 and 25 meV.", "Electrons, at Γ: the conductivity mass is 0.16, and α uses ⟨√m⟩² = 0.16. Summed over the polar modes, α is 0.14, and with a mean phonon of 23 meV the length √(ħ/2mω) is 32.0 Å. The polaron is bound by 3.2 meV, and its mass is 0.17.", "Holes, at Γ: the conductivity mass is 0.23, and α uses ⟨√m⟩² = 0.25, over 3 bands. Summed over the polar modes, α is 0.17, and with a mean phonon of 23 meV the length √(ħ/2mω) is 25.9 Å. The polaron is bound by 4.0 meV, and its mass is 0.24. With the band's anisotropy, the coupling is taken to add to the polaron's mass as α = 0.19 would in a round band. By direction and band, the masses run from about 0.073 to 1.1 or more, so one mass stands for them only roughly.", "With so narrow a calculated gap, ε∞ and a light band's mass can be far off, and the polarons' values with them.", "The remaining notes are on the crystal's structure and ground state.", "Without spin–orbit coupling, a narrow gap in r²SCAN of a compound of Sb, Te, Hg or Tl can be too wide as well as too narrow."]}, "run_times": {"this_property": ["r²SCAN DFPT Γ-point phonons, permittivity and Born charges with their ground state (3 atoms, 8×8×8 k-mesh, 14×14×14 k-mesh for the density and further k-points of its own for the field's response): 41 s on 4 vCPUs (AMD EPYC).", "r²SCAN single point with band energies (3 atoms, 7×7×7 k-mesh, bands at 49 k-points): 7 s on 4 vCPUs (Intel Xeon).", "Together these used 3.2 vCPU-minutes."]}}